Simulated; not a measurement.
{"formula": "BaLaCuO2(BO3)", "space_group": "P4bm", "property": "surface energy and band edges", "of": {"face": "(1 0 0)", "termination": "half a plane of O, with O at 0.52 Å beneath it as cut"}, "method": {"name": "r²SCAN on a slab, with HSE06 for the band edges that are marked so", "program": "dft", "known_error": "Magnets with a gap are untested, and on ten faces of other crystals ionisation energies were on average 0.8 eV too low in r²SCAN and 0.4 eV off in HSE06, and up to 1.7 and 1.1 too low."}, "notes": ["The slab was started in the crystal's magnetic order, and no other was tried at the face.", "The moments are sizes, for each element's outermost atoms, however deep those lie. Each is within a sphere whose radius is about 0.4 of its atom's shortest bond, so a change in that bond at the face changes the value by that alone.", "The cut leaves half of one plane on each side, and a face that ends in a whole plane can have very different values.", "The cut breaks 14.3 Ba–O (2.81 to 3.21 Å), 9.5 La–O (2.52 to 2.53 Å) and 4.8 Cu–O (1.99 Å) bonds per nm², for the two new faces together.", "The slab's atoms weren't shaken in DFT, so any distortion that orders the orbitals at the face may have been missed. In our tests with a U on six faces whose ions have a choice of orbitals, shaking lowered two surface energies, by 12 and 23%.", "The slab is bare and stoichiometric. A learned potential (PET-OMat) chose its cut and starting positions, from which r²SCAN relaxed it, with its middle held. A reconstruction may have been missed.", "The remaining notes are on the crystal's structure and ground state.", "r²SCAN can choose the wrong magnetic order, or give one to a crystal that really has none."], "caution": "Some of these results are doubtful; see the notes after them.", "values": {"surface_energy_J_per_m2": 1.05, "ionisation_energy_eV": 5.46, "electron_affinity_eV": 4.93, "ionisation_energy_hse06_eV": 6.56, "electron_affinity_hse06_eV": 3.77, "gap_at_face_eV": 0.54, "tensile_surface_stress_averaged_over_directions_N_per_m": 0.5, "outer_atoms_move_out_from_slab_middle_A": {"O": -0.31}, "moment_within_spheres_of_topmost_atoms_μB": {"Cu": 0.47}, "their_moment_within_spheres_in_the_crystal_μB": {"Cu": 0.51}}, "structure": {"cell": {"a": 5.564, "c": 7.543}, "sites": [["Ba", "2a", 0, 0, 0], ["La", "2a", 0, 0, 0.4951], ["Cu", "2b", 0.5, 0, 0.2656], ["B", "2b", 0.5, 0, 0.7666], ["O", "2b", 0.5, 0, 0.9502], ["O", "4c", 0.1541, 0.6541, 0.6791], ["O", "4c", 0.2519, 0.7519, 0.284]], "relaxed_in": "r²SCAN", "starting_structure": "a measured one from the Crystallography Open Database", "slab": {"atoms": 54, "thickness_A": 16.7, "surface_cell": {"a": 5.56, "b": 7.54, "gamma": 90.0}}}, "ground_state": {"method": "r²SCAN", "program": "dft", "energy_above_hull_meV_per_atom": 0, "magnetic_order": "antiferromagnetic"}, "notes_on_the_results": {"notes": ["The surface stress isn't converged with thickness: a thinner slab gives 0.2 N/m.", "The remaining notes are on the crystal's structure and ground state.", "Without a U, the gap in r²SCAN of a compound with moments on an open d shell can be several times too narrow."]}, "run_times": {"this_property": ["The learned potential PET-OMat, first guess at the structure, which DFT may not use (18 atoms): 11 s on 4 vCPUs (Intel Xeon).", "The learned potential PET-OMat, screening and relaxations of candidate slabs, 4 runs (at most 96 atoms): from 85 s (1 face) to 4.3 min (12 faces) on 16 vCPUs, summing to 9.8 min.", "r²SCAN single point, 24 runs (spin-polarised): from 25 s (18 atoms, 180 k-points) to 17 min (108 atoms, 40 k-points, cell with vacuum) on 16 vCPUs (AMD EPYC), summing to 1.8 h.", "r²SCAN single point, 2 runs (spin-polarised, cell with vacuum): 11 min (108 atoms, 40 k-points) and 13 min (90 atoms, 60 k-points) on 32 vCPUs (AMD EPYC).", "r²SCAN relaxation in a fixed cell, 9 runs (spin-polarised, cell with vacuum): from 86 s (36 atoms, 12 k-points, 7 steps) to 15 min (108 atoms, 21 k-points, 7 steps) on 16 vCPUs (AMD EPYC), summing to 49 min.", "HSE06 single point with band energies (18 atoms, 32 k-points, bands at 1 k-point, spin-polarised): 70 s on 16 vCPUs (AMD EPYC).", "r²SCAN single point with band energies, 2 runs (18 atoms, bands at 1 k-point, spin-polarised): 18 s (32 k-points) and 27 s (72 k-points) on 4 vCPUs (AMD EPYC).", "r²SCAN single point with band energies, 2 runs (spin-polarised, cell with vacuum): 3.3 min (54 atoms, 24 k-points, bands at 29 k-points) and 17 min (90 atoms, 60 k-points, bands at 22 k-points) on 16 vCPUs (AMD EPYC).", "HSE06 single point, unfinished (72 atoms, 8 k-points, spin-polarised, cell with vacuum): 5.0 h on 32 vCPUs (AMD EPYC).", "HSE06 single point, unfinished (54 atoms, 12 k-points, spin-polarised, cell with vacuum): 10 h on 16 vCPUs (AMD EPYC).", "HSE06 single point (36 atoms, 9 k-points, spin-polarised, cell with vacuum): 35 min on 16 vCPUs (AMD EPYC).", "Together these used 393 vCPU-hours.", "These runs were for 6 cuts of its faces together."]}}